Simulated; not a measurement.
{"formula": "Sr3DyRhO6", "space_group": "R-3c", "property": "lattice thermal conductivity", "of": {"temperature_K": 600}, "method": {"name": "the phonons' Boltzmann equation with three-phonon, four-phonon and isotope scattering, and wave-like tunnelling between branches, on forces from r²SCAN", "program": "Our DFT code, phono3py 4.13 and FourPhonon 1.3, with our own scripts for the force constants", "known_error": "In our test of r²SCAN near 300 K on 44 crystals that are bonded in three dimensions, it lay typically 13% above single crystals' measured values and 50% above polycrystals', and one in ten was off by a factor of 2."}, "notes": ["The crystal is taken as perfectly ordered, and any mixing of its elements on one kind of site, as in a solid solution, would usually lower the conductivity, and greatly if their masses differ widely.", "The conductivity is a mean over directions, for the perfect lattice as it is at 0 K, whether or not that survives to this temperature.", "The force constants were fitted to the forces in 64 randomly displaced supercells, with Born charges found by perturbation theory in our DFT code with r²SCAN.", "The strongest bonds set the cubic forces' share, which says little of a loosely held atom.", "The carriers' medians are weighted by the heat that each mode carries, and that of the free path needn't be the product of the other two. These medians follow whichever modes still carry the heat, so more scattering can raise them.", "Branches are counted from the lowest at each wavevector.", "The phonons' mesh has 375 wavevectors, and a listed mode's share of the heat is that of all its equivalent wavevectors together. The modes nearest Γ also stand for the longer waves that the mesh misses, so their shares, and those of the lowest frequencies, depend on the mesh.", "Tunnelling between branches is in the conductivity, and is left out of the shares of the heat and of the medians.", "The 4f levels of Dy, which scatter phonons and hold heat in a real crystal, are left out.", "Wavevectors q are in the reciprocal axes of the conventional cell.", "Our tests of these vibrations against measurement had no crystal with a partly filled 4f shell in the core.", "The remaining notes are on the crystal's structure and ground state.", "Dy is calculated as trivalent, with its 4f electrons held in the core, so their moment and levels are left out. Its PAW file is pslibrary's, regenerated with an added f projector that was set by agreement with VASP.", "The gap in r²SCAN is usually too narrow, but the 4f levels that are left out, above all Pr's and Tb's, can really lie inside a wide gap, and make the real one narrower still."], "values": {"conductivity_W_per_m_K": 2.8, "conductivity_by_axis_W_per_m_K": {"a": 2.2, "b": 2.2, "c": 3.8}, "isotopically_pure_conductivity_W_per_m_K": 2.8, "conductivity_in_100_nm_grains_W_per_m_K": 2.3, "conductivity_by_axis_within_one_100_nm_grain_W_per_m_K": {"a": 1.9, "b": 1.9, "c": 3.2}, "frequency_below_which_heat_is_carried_in_100_nm_grains_cm-1": {"50%": 76, "90%": 202}, "percent_of_heat_by_the_lowest_three_branches_in_100_nm_grains": 63, "lattice_thermal_diffusivity_mm2_per_s": 0.99, "isochoric_heat_capacity_MJ_per_m3_K": 2.78, "heat_carriers": {"median_free_path_nm": 13, "median_speed_km_per_s": 2.9, "median_lifetime_ps": 3.7, "percent_of_heat_capacity_that_carries_half_the_heat": 0.87}, "frequency_below_which_heat_is_carried_cm-1": {"50%": 66, "90%": 178}, "percent_of_heat_by_frequency_cm-1": {"0 to 50": 36, "50 to 100": 41, "100 to 150": 10, "150 to 200": 5, "200 to 250": 3, "250 to 300": 1, "over 300": 4}, "percent_of_heat_by_branch": {"1": 20, "2": 24, "3": 26, "4": 6, "5": 4, "6": 1, "7 to 66": 20}, "modes_that_carry_the_most_heat": [{"branch": 3, "at": "q = (1/5, 0, 0)", "equivalent_wavevectors": 6, "frequency_cm-1": 41, "speed_km_per_s": 5.2, "lifetime_ps": 10, "percent_of_heat": 5.2}, {"branch": 3, "at": "q = (0, 0, 1/5)", "equivalent_wavevectors": 2, "frequency_cm-1": 37, "speed_km_per_s": 6.2, "lifetime_ps": 26, "percent_of_heat": 4.6}, {"branch": 1, "at": "q = (1/5, 0, 0)", "equivalent_wavevectors": 6, "frequency_cm-1": 23, "speed_km_per_s": 2.9, "lifetime_ps": 19, "percent_of_heat": 3.0}, {"branch": 2, "at": "q = (1/5, 0, 0)", "equivalent_wavevectors": 6, "frequency_cm-1": 25, "speed_km_per_s": 3.1, "lifetime_ps": 16, "percent_of_heat": 2.9}, {"branch": 2, "at": "q = (0, 1/5, 1/5)", "equivalent_wavevectors": 6, "frequency_cm-1": 33, "speed_km_per_s": 3.3, "lifetime_ps": 17, "percent_of_heat": 2.8}, {"branch": 3, "at": "q = (0, 1/5, 1/5)", "equivalent_wavevectors": 6, "frequency_cm-1": 53, "speed_km_per_s": 5.3, "lifetime_ps": 6.3, "percent_of_heat": 2.7}, {"branch": 2, "at": "q = (1/5, 0, 1/5)", "equivalent_wavevectors": 6, "frequency_cm-1": 32, "speed_km_per_s": 3.2, "lifetime_ps": 16, "percent_of_heat": 2.5}, {"branch": 3, "at": "q = (1/5, 0, 1/5)", "equivalent_wavevectors": 6, "frequency_cm-1": 56, "speed_km_per_s": 5.5, "lifetime_ps": 5.5, "percent_of_heat": 2.4}], "heat_capacity_weighted_anharmonic_linewidth_percent_of_frequency": 3.9, "cubic_forces_at_classical_thermal_displacements_percent_of_harmonic": 21, "four_phonon_percent_of_heat_carrying_phonons_scattering": 9, "tunnelling_percent_of_conductivity": 19}, "structure": {"cell": {"a": 9.777, "c": 11.318}, "sites": [["Sr", "18e", 0.3695, 0, 0.25], ["Dy", "6a", 0, 0, 0.25], ["Rh", "6b", 0, 0, 0], ["O", "36f", 0.0224, 0.1789, 0.3876]], "relaxed_in": "r²SCAN", "starting_structure": "a calculated one from the Materials Project"}, "ground_state": {"method": "r²SCAN", "program": "our DFT code", "energy_above_hull_meV_per_atom": 0, "magnetic_order_without_4f_moments": "none"}, "notes_on_the_results": {"notes": ["The conductivity would be 9% higher without four-phonon scattering, and unchanged in the relaxation-time approximation.", "Our own correction for the longest sound waves, which phono3py's mesh samples poorly, gives 11% of the conductivity.", "The grains' walls are taken to scatter every phonon. The conductivity in grains includes 0.52 W/(m K) of tunnelling, which was calculated again with the walls' scattering added to the modes' widths. The values by axis within one grain include tunnelling.", "Tunnelling isn't calculated again for the mean values without four-phonon scattering and with one isotope of each element, but is held at 0.52 W/(m K).", "By the fitted force constants, the lowest optical mode at Γ is 95 cm⁻¹, moving the atoms mostly perpendicular to c, with 64% of its kinetic energy on Dy and 28% on Sr; and the lowest mode of the waves that double the cell, at q = (1/2, 0, 1/2), is 66 cm⁻¹, moving the atoms mostly perpendicular to c, with 40% of its kinetic energy on Sr, 35% on Dy, 14% on O and 11% on Rh. A mode can be low because its atoms are heavy, so these shares needn't show which atom is held most loosely.", "A separate calculation of its harmonic spectrum, by frozen waves, found no imaginary mode at its own wavevectors."]}, "run_times": {"this_property": ["Drawing of randomly displaced supercells: 2 s on 4 vCPUs (AMD EPYC).", "Our DFT code, r²SCAN single point, 56 runs: from 10 s (66 atoms, 2×2×2 k-mesh) to 38 s (110 atoms, 2×2×2 k-mesh) on 16 vCPUs (AMD EPYC), summing to 16 min.", "Our DFT code, r²SCAN single point, 12 runs (66 atoms, 4 k-points): 29 to 32 s each on 4 vCPUs (AMD EPYC), summing to 6.0 min.", "Our DFT code, r²SCAN DFPT permittivity and Born charges with their ground state (22 atoms, 54 k-points, 96-point k-mesh for the field's response in a reduced basis): 3.0 min on 16 vCPUs (AMD EPYC).", "phono3py and FourPhonon, phonon Boltzmann transport with three-phonon scattering and randomly sampled four-phonon processes, after a fit of force constants to given forces (22 atoms, 375 three-phonon q-points): 5.3 min on 16 vCPUs (AMD EPYC).", "Together these used 6.8 vCPU-hours."]}}